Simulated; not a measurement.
{"formula": "La5Y3", "space_group": "Pmmm", "property": "plasma frequency and Fermi velocity", "method": {"name": "r²SCAN", "program": "The DFT code and BoltzTraP2 26.3.1", "known_error": "In our tests on 28 metals, its plasma frequencies missed the measured ones by 13% in the median and were mostly too high, most of all in the magnets Fe and FeSn, at 1.7 and 2.6 times the measured."}, "notes": ["BoltzTraP2 interpolated the bands from 1183 irreducible k-points. The sums over the Fermi surface are at 300 K, without spin–orbit coupling. The plasma frequency is Drude's, unscreened. All electrons are taken to have one mean free path λ, which isn't calculated. Correlations that make electrons heavier are left out.", "These are the figures of the magnetic order that is given, and can change much with that order."], "caution": "The crystal's structure or ground state is in some doubt; see the notes after the results.", "values": {"plasma_frequency_eV": 2.6, "rms_fermi_velocity_1e5_m_per_s": 2.77, "resistivity_times_mean_free_path_1e-16_ohm_m2": 22.3, "lowest_plasma_frequency_eV": 1.82, "highest_plasma_frequency_eV": 3.02, "resistivity_times_mean_free_path_along_best_axis_1e-16_ohm_m2": 16.3, "resistivity_times_mean_free_path_along_worst_axis_1e-16_ohm_m2": 41.5}, "structure": {"cell": {"a": 5.251, "b": 5.243, "c": 10.559}, "sites": [["La", "1a", 0, 0, 0], ["La", "1c", 0, 0, 0.5], ["La", "1f", 0.5, 0.5, 0], ["La", "2r", 0, 0.5, 0.2484], ["Y", "1h", 0.5, 0.5, 0.5], ["Y", "2s", 0.5, 0, 0.2478]], "relaxed_in": "r²SCAN", "starting_structure": "a calculated one from the Alexandria database"}, "ground_state": {"method": "r²SCAN", "program": "dft", "energy_above_hull_meV_per_atom": 34, "magnetic_order": "antiferromagnetic"}, "notes_on_the_results": {"notes": ["The plasma frequency is 3.02 eV along a, 2.81 along b and 1.82 along c, with a root mean square of 2.60. On their own k-mesh, these sums have 1.23 states per eV and atom at the Fermi level.", "The resistivity times λ is 16.3 × 10⁻¹⁶ Ω m² along a, 20.3 along b and 41.5 along c, with a harmonic mean of 22.3.", "The remaining notes are on the crystal's structure and ground state.", "Only some starts reach its moments, and DFT often gives such a metal moments that the real one lacks, so this one's may not be real."]}, "run_times": {"this_property": ["r²SCAN single point with band energies, 10 runs (16 atoms, 160 k-points, spin-polarised): from 54 s (bands at 36 k-points) to 4.6 min (bands at 320 k-points) on 16 vCPUs, summing to 24 min.", "BoltzTraP2, band interpolation and Boltzmann transport, 5 runs (16 atoms): from 4 s (38 bands, 88 irreducible k-points) to 20 s (40 bands, 1,183 irreducible k-points) on 4 vCPUs (AMD EPYC), summing to 42 s.", "Together these used 6.3 vCPU-hours."]}}